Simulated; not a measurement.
{"title": "Diffusion of Ti through TaB₂, by Ta vacancies", "series": ["Guests in TaB₂, on the Ta site", "Ti in conducting borides, oxides and phosphides, on a metal's site"], "method": "Plane-wave PAW DFT in our DFT code, in a neutral periodic cell of the ideal crystal, of fixed size, at 0 K, with no zero-point energy or spin–orbit coupling. The learned potential PET-OMat-S 1.0 proposed starting structures, and gives none of the values. r²SCAN relaxed them with quicker settings: a 2×2×2 k-mesh, a smearing of 0.2 eV, coarser grids, larger cores for a host's late metals, and plane waves that fade out around 390 eV. r²SCAN's energies are single points at those structures, on a 6×6×5 mesh (interpolated from a coarser one) with that cutoff at 390 eV and a search for lower electronic and magnetic states, and are extrapolated from a smearing of 0.1 eV to none. PBEsol, RPBE and optB86b-vdW gave single points on the coarse mesh, with spin only where r²SCAN has moments and with those structures stretched to each one's own lattice, and take r²SCAN's correction for the mesh. Tantalum has 13 valence electrons. ", "search": "The potential found 9 forms and tried 46 paths between them. r²SCAN then made 16 relaxations, screened the saddles that could matter by single points, and made 11 climbing-image elastic bands, from bent starts. No saddle's vibrations were calculated. The search allows one vacancy, within 5.6 Å of the guest, and at most one host atom on a wrong site, so it leaves out clusters of vacancies. This is diffusion through the perfect lattice, while in a real film grain boundaries are often much faster.", "definitions": "The migration barrier is the highest saddle of the lowest path found on which the guest can travel without end, over the defect's lowest form. The pair has to travel as a whole, so the vacancy must also get round the guest, or leave it and come back. A binding energy is positive where the two attract. The activation energies are the highest saddle over the lone guest on its site, with and without the cost of making the vacancy, and hold at low temperature while few guests are paired. But where a vacancy costs less than the binding energy, most guests on these sites are paired in equilibrium, so the one with equilibrium vacancies counts from the pair, and equals the migration barrier. Clusters aren't allowed for. A guest that prefers another sort of site has to pay that difference too. A removed host atom joins its own pure element (body-centred cubic Ta; α-rhombohedral B), so energies for different sites aren't for one equilibrium. A relaxation volume is by how much the defect would swell the crystal at a fixed shape (which the bulk modulus also assumes), and directions are on the conventional cell's three axes.", "known_errors": "Against measurements, the main method's activation energies with equilibrium vacancies, taken at a pure element's chemical potential or midway between the two and not at these records' narrower limits, were 51% off on average (2.25 eV, and at worst 101% too high, for Mo in MoSi₂) for 10 cases in TiC, ZrC, NbC, NiAl, MoSi₂, TiSi₂, CoSi₂ and TiN, and 9 were too high. That misses our mark for the values. The other functionals erred alike. The cell's size and the search's limits explain a part. The rest, which wasn't tested, is probably that real samples are off stoichiometry, and diffuse by clusters of defects or along boundaries. So diffusion in a real film may be many decades faster. The barrier wasn't checked apart from the other terms. In tests, a final mesh 1.6 times as dense moved 9 barriers by 0.01 eV on average (0.4% of their size, and 0.03 eV at most), and 21 vacancies' formation energies by 0.03 eV on average (1.4% of their size, and 0.13 eV at most). Cells of twice the size moved 14 barriers by 0.09 eV on average (3.0% of their size, and 0.39 eV at most), and 12 vacancies' formation energies by 0.07 eV on average (2.3% of their size, and 0.29 eV at most). VASP in our DFT code's place moved 7 barriers by 0.01 eV on average (0.3% of their size, and 0.02 eV at most), and 4 vacancies' formation energies by 0.01 eV on average (0.3% of their size, and 0.02 eV at most). The search can miss a lower path or form. Of 53 routes that a test searched again, twice as hard and with other potentials, 4 ended with a saddle or a resting form over 0.1 eV lower, and 2 with one that much higher, by up to 23% of the barrier. Binding energies are less sure in proportion. The denser mesh moved 7 of them by 0.03 eV on average (9% of their size, and 0.06 eV at most), and the larger cells moved 10 by 0.04 eV (10%, and 0.14 eV at most).", "host": {"name": "TaB₂", "structure": "AlB₂ type", "space_group": "P6/mmm (191)", "r²SCAN lattice constants, Å": [3.09, 3.09, 3.304], "r²SCAN bulk modulus, GPa": 315, "supercell": "192 sites, at least 12.36 Å from their images", "formation energy, eV per atom": {"r²SCAN": -0.68, "PBEsol": -0.71, "RPBE": -0.63, "optB86b-vdW": -0.66}, "r²SCAN mean Bader charges, e": {"Ta": 1.53, "B": -0.76}}, "values": {"migration barrier, eV": {"r²SCAN": 6.28, "PBEsol": 6.53, "RPBE": 6.05, "optB86b-vdW": 6.2}, "vacancy's formation energy, eV": {"against pure Ta": {"r²SCAN": 0.17, "PBEsol": 0.76, "RPBE": 0.18, "optB86b-vdW": 0.42}}, "binding energy of the lowest pair, eV": {"r²SCAN": -0.02, "PBEsol": -0.02, "RPBE": -0.02, "optB86b-vdW": -0.02}, "activation energy at a fixed concentration of vacancies, eV": {"r²SCAN": 6.29, "PBEsol": 6.55, "RPBE": 6.07, "optB86b-vdW": 6.22}, "r²SCAN binding energy of a pair 5.35 Å apart, eV": -0.02, "the path's highest hop that moves the guest": {"in which": "the guest moves 3.07 Å", "its top over the lowest pair, eV": {"r²SCAN": 5.2, "PBEsol": 5.41, "RPBE": 4.97, "optB86b-vdW": 5.17}}, "directions": "That barrier is for travel within the (0 0 1) plane or any equivalent. A vacancy that goes further than 5.6 Å from the guest wasn't tried, and might open more directions at that barrier.", "migration barrier in all three dimensions (an upper bound), eV": {"r²SCAN": 8.49, "PBEsol": 8.83, "RPBE": 8.02, "optB86b-vdW": 8.37}, "agreement": "r²SCAN, PBEsol, RPBE and optB86b-vdW put the migration barrier from 6.05 to 6.53 eV, a spread of 8% of r²SCAN's value."}, "rates": {"about": "Each is log₁₀ of a rate in s⁻¹, as ν exp(−E/kT) with that functional's energy. ν is 4.1 THz, the frequency in a sine-shaped well of the limiting hop's r²SCAN height, length and mass. That leaves out the entropy and the number of equivalent hops, which can add two or more decades, and an error of 0.1 eV is 0.75 decades at 400 °C.", "one pair's passages over the highest saddle": {"100 °C": {"r²SCAN": -72.2, "PBEsol": -75.6, "RPBE": -69.1, "optB86b-vdW": -71.1}, "400 °C": {"r²SCAN": -34.4, "PBEsol": -36.3, "RPBE": -32.7, "optB86b-vdW": -33.8}, "800 °C": {"r²SCAN": -16.9, "PBEsol": -18.1, "RPBE": -15.8, "optB86b-vdW": -16.5}}}, "the lowest form, in r²SCAN": {"form": "The guest is on a site of Ta, 0.0 Å from its centre. Empty site: Ta (5.3 Å from the guest).", "guest's nearest atoms' distances, Å": {"B": [2.41, 2.41, 2.41, 2.41, 2.41, 2.41, 2.41, 2.41, 2.41, 2.41, 2.42, 2.42], "Ta": [3.09, 3.09, 3.09, 3.09, 3.09, 3.09]}, "guest's Bader charge, e": 1.5, "guest's Bader volume, Å³": 8.4, "guest's moment, μB": 0.0, "relaxation volume, Å³": -6.1, "atoms around the guest (x y z from it, Å)": "B 1.53 -0.88 -1.64; B -1.53 -0.89 -1.64; B 1.53 -0.89 1.64; B -1.53 -0.89 1.64; B -1.54 0.89 -1.63; B 1.54 0.89 -1.63; B 0.00 1.78 -1.63; B 1.54 0.89 1.63; B -1.54 0.89 1.63; B 0.00 1.78 1.63; B 0.00 -1.78 -1.63; B 0.00 -1.78 1.63; Ta -3.09 0.00 0.00; Ta 3.09 0.00 0.00; Ta 1.54 -2.68 0.00; Ta -1.54 -2.68 0.00; Ta 1.55 2.68 0.00; Ta -1.55 2.68 0.00; Ta 0.00 0.00 -3.30; Ta 0.00 0.00 3.30"}, "the highest saddle, in r²SCAN": {"on a hop in which": "an atom of Ta moves 3.05 Å", "that atom's nearest atoms' distances, Å": {"B": [2.11, 2.11, 2.16, 2.16, 2.71, 2.71, 2.71, 2.71], "Ti": [2.65]}, "guest's nearest atoms' distances, Å": {"B": [2.33, 2.33, 2.37, 2.37, 2.37, 2.37, 2.44, 2.44, 2.44, 2.44, 2.69, 2.69], "Ta": [2.65, 3.01, 3.01]}, "guest's Bader charge, e": 1.41, "guest's Bader volume, Å³": 8.5, "guest's moment, μB": 0.01, "relaxation volume, Å³": 1.5, "atoms around the guest (x y z from it, Å)": "B 0.00 1.65 1.65; B 0.00 1.65 -1.65; B -1.53 0.75 1.65; B 1.53 0.75 1.65; B -1.53 0.75 -1.65; B 1.53 0.75 -1.65; B -1.51 -1.07 1.59; B -1.51 -1.07 -1.59; B 1.51 -1.07 1.59; B 1.51 -1.07 -1.59; Ta 0.00 -2.65 0.00; B 0.00 -1.85 1.95; B 0.00 -1.85 -1.95; Ta -1.56 2.57 0.00; Ta 1.56 2.57 0.00; Ta -3.07 -0.15 0.00; Ta 3.07 -0.15 0.00; Ta 0.00 -0.09 3.36; Ta 0.00 -0.09 -3.36"}, "path": {"about": "Energies here are r²SCAN's with the quicker settings, over form A, which is the lowest with the final ones. These hops can be repeated without end, and each round advances the guest by 1.55 Å along [1 0 0] on average.", "forms": {"A": {"energy, eV": 0.0, "form": "The guest is on a site of Ta, 0.0 Å from its centre. Empty site: Ta (5.3 Å from the guest)."}, "B": {"energy, eV": 0.22, "form": "The guest is on a site of Ta, 0.01 Å from its centre. Empty site: Ta (3.1 Å from the guest)."}}, "hops": [{"from": "B", "to": "B", "in which": "the guest moves 3.07 Å", "top, eV": 5.13}, {"from": "B", "to": "B", "in which": "an atom of Ta moves 3.05 Å", "top, eV": 6.09}]}, "notes_on_the_results": {"doubts": ["In r²SCAN this ideal crystal would gain by forming vacancies at any chemical potentials, so a real one probably differs from it, and nothing is given for an equilibrium."]}, "run_times": ["r²SCAN relaxation of the perfect supercell, in our DFT code (192 atoms): 106 s on 16 vCPUs (AMD EPYC).", "r²SCAN single points at the full cutoff, on the fine mesh with a search for lower electronic states, and on the coarse mesh, in our DFT code, 2 runs (191 to 192 atoms): 726 to 793 s each on 16 vCPUs (AMD EPYC).", "single points in PBEsol, RPBE, optB86b-vdW, in our DFT code, 2 runs (191 to 192 atoms): 202 to 213 s each on 8 vCPUs (AMD EPYC).", "relaxations of a reference crystal or molecule in each functional, in our DFT code, 8 runs (1 to 36 atoms): 5 to 49 s each on 8 vCPUs (AMD EPYC).", "a search for forms and paths with the learned potential PET-OMat-S 1.0, which only proposes structures (191 atoms): 1,117 s on 8 vCPUs (AMD EPYC).", "a stretch of the search for the lowest path, which is many r²SCAN relaxations and elastic bands, in our DFT code (191 atoms): 778 s on one H100.", "r²SCAN single points at the full cutoff, on the fine mesh with a search for lower electronic states, and on the coarse mesh, in our DFT code, 7 runs (191 to 192 atoms): 26 to 44 s each on one H100.", "single points in PBEsol, RPBE, optB86b-vdW, in our DFT code, 2 runs (191 to 192 atoms): 15 to 79 s each on one H100.", "single points in HSE06, in our DFT code (191 atoms): 86 s on one H100.", "a search for single sites' forms with the learned potential PET-OMat-S 1.0, which only proposes structures, 2 runs (191 to 192 atoms): 124 to 785 s each on 4 vCPUs (AMD EPYC).", "r²SCAN relaxations of one site, in our DFT code, 2 runs (191 to 192 atoms): 107 to 254 s each on 8 vCPUs (AMD EPYC)."]}